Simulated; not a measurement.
{"material": "amorphous SiO₂/largely crystalline HfO₂ with an oxide layer of 50% Dy and 50% Gd", "family": "dipole layers between amorphous silica and largely crystalline hafnia", "design": {"dopant": "Dy", "codopant": "Gd", "share": 50}, "added_cations_1e14_per_cm2": {"Dy": 3.63, "Gd": 3.63}, "method": "Learned potentials made this structure. NEP89 quenched the two films, and PET-MAD relaxed them, and then, with every mass set to 25 u, melted the middle of the stack at 5000 K, held it at 3200 K for 4.5 ps, cooled it to 1400 K in 9 ps and then to 100 K, and relaxed it. r²SCAN in VASP at 420 eV (PAW, Γ point, dipole correction) then relaxed it for up to 12 steps, towards 0.12 eV/Å. Atoms tagged 0 stayed where the potentials put them, and those tagged 2 moved as one body. A threshold shift is the vacuum step of a blank, which is the same stack with a layer of HfO₂, less this stack's. The learned potential is poor for open 4f shells, so it melted Y in place of Dy, and only the DFT relaxation tells the two apart. There Dy is trivalent, with its 4f electrons held in the core, so their levels are left out of the gap. The learned potential is poor for open 4f shells, so it melted Y in place of Gd, and only the DFT relaxation tells the two apart. There Gd is trivalent, with its 4f electrons held in the core, so their levels are left out of the gap. Our DFT code has no PAW file of Eu, Gd or Yb with 4f in the core, so VASP calculated these cells. The undoped ones are our DFT code's.", "check_against_measurements": "This method missed its check: for six elements, differences between mean shifts were 0.32 V off, where 0.25 was allowed and predicting no change gives 0.44. That supports a large change's direction, and not its size. The other quantities are unchecked. Measured with Dy alone, in other stacks: about −0.25 V from a 1 nm cap, of which an unknown share reached the interface (Van Elshocht et al., Journal of Vacuum Science and Technology B 27, 209, 2009). Measured with Gd alone, in other stacks: about −0.35 V from a cap of unknown dose, though +0.11 V without the gate's silicon overlayer (Caraveo-Frescas et al., Applied Physics Letters, 2012).", "limits": "There is no silicon channel, gate metal or fixed charge, and the layer was put at the interface by hand. The potentials have no explicit long-range electrostatics. PET-MAD's energies favour large dipoles more than r²SCAN's do, so it probably exaggerates differences between layers. The slab's free faces can set its gap. The melt's height is fixed by an assumed volume for each oxide, which the added thickness mostly repeats.", "note": "This is one small glass. Its step scatters from glass to glass by 0.6 to 1.2 V, depending on the layer, so only the mean of many is a prediction. A state's shares are of its weight inside VASP's PAW spheres, and another division would give other shares.", "caution": "Some of these results are doubtful; see the notes after them.", "zero_of_the_shifts": "The blank only adds HfO₂ to HfO₂, which should shift nothing, yet its vacuum step lies 0.26 ± 0.05 V from that of the stack with no layer, for an unknown cause. So the zero of these shifts is unsure by about that much, and those from the blank were mostly more negative than the measured ones.", "threshold_shift_of_all_cells_V": {"mean": -0.397, "standard_error": 0.07, "cells": 128, "mean_from_the_stack_with_no_layer": -0.133}, "r2SCAN": {"vacuum_step_hafnia_less_silica_eV": -1.056, "slab_gap_eV": 4.515, "highest_filled_state_shares": {"O": 0.94, "Si": 0.0, "Hf": 0.04, "Gd": 0.01, "Dy": 0.01}, "lowest_empty_state_shares": {"O": 0.24, "Si": 0.02, "Hf": 0.4, "Gd": 0.15, "Dy": 0.19}, "threshold_shift_V": -0.867, "largest_force_left_eV_per_angstrom": 0.084, "dopants": {"Dy": {"effective_coordination_number": 5.1, "oxygen_bond_angstrom": 2.266, "share_of_its_oxygens_on_Si": 0.21, "share_of_its_oxygens_on_Hf": 0.74}, "Gd": {"effective_coordination_number": 5.72, "oxygen_bond_angstrom": 2.299, "share_of_its_oxygens_on_Si": 0.37, "share_of_its_oxygens_on_Hf": 0.58}}, "Si_O_Si_bridges": 43, "oxygens_on_one_Si": 9, "O_O_bonds": 0}, "structure_from_the_learned_potentials": {"cell_angstrom": [10.5, 10.5, 28.0], "elements": "O O O O O Si O Si O O O O Si O Si O Si O Si O O O O Si O Si Si Si O Si O O O Si O Si Si O Si Si O O Si O O Si O Si O O O O O O O Si Si O O O O Si O O O O O O Si O O Si O O O O Hf O Hf Hf Hf Hf O O O O O O O Hf O O O O O O Hf O Hf Hf O O O O O O Hf O O O O Hf O Hf O O O Hf O Hf O O O O Hf O O O O O Hf Hf Hf O O Hf Hf O O Hf O Hf Hf Hf O O O O O Gd Dy O Gd O O O O O Gd Dy O Dy Gd Dy", "tags": "11101000101010011001111111101001000111111101001000110011101000000100001011211122222121222121112122121111212211212121222222112212221211111211211211111111111111111111", "positions_angstrom": [[3.554, 1.896, 10.178], [2.903, 7.576, 9.639], [5.739, 3.274, 11.436], [7.817, 4.798, 7.924], [5.326, 1.388, 15.145], [1.522, 1.25, 6.173], [5.402, 3.393, 7.667], [4.64, 0.647, 6.304], [6.545, 10.401, 13.035], [2.52, 8.545, 5.353], [4.261, 4.742, 9.687], [1.077, 5.396, 6.654], [4.237, 0.614, 9.381], [9.558, 6.74, 7.885], [8.636, 4.002, 6.768], [9.493, 0.987, 9.223], [1.891, 4.92, 12.271], [3.071, 0.876, 6.059], [10.462, 2.067, 8.527], [3.71, 8.497, 17.003], [1.718, 6.142, 11.28], [7.565, 6.656, 9.749], [3.072, 3.8, 11.727], [5.988, 5.879, 13.317], [9.152, 2.518, 11.358], [2.225, 7.676, 11.079], [6.378, 10.041, 11.458], [1.106, 8.886, 6.07], [7.337, 6.345, 12.489], [4.436, 5.568, 5.672], [0.708, 10.421, 5.61], [0.606, 2.986, 9.7], [4.964, 9.688, 5.671], [10.241, 6.297, 6.466], [1.336, 2.779, 5.568], [10.289, 8.927, 11.778], [4.647, 4.366, 11.192], [7.506, 0.467, 10.723], [2.96, 2.033, 11.711], [9.007, 0.97, 10.757], [4.842, 5.674, 12.141], [9.438, 4.962, 10.01], [2.011, 4.146, 6.2], [9.838, 0.013, 11.77], [1.316, 8.785, 7.697], [4.153, 4.334, 8.152], [0.472, 4.137, 12.084], [5.995, 3.208, 6.143], [0.04, 7.7, 5.688], [4.352, 5.691, 7.293], [9.002, 8.069, 11.363], [0.36, 8.398, 13.158], [7.597, 3.036, 6.037], [9.241, 5.176, 5.798], [2.908, 10.228, 9.2], [10.139, 3.726, 10.756], [7.591, 7.336, 11.22], [9.753, 3.099, 7.509], [6.443, 8.452, 11.243], [5.626, 4.54, 5.278], [3.855, 8.33, 7.592], [4.02, 8.399, 5.962], [4.667, 7.1, 5.226], [5.421, 1.825, 5.539], [1.115, 1.322, 7.718], [5.102, 10.471, 10.576], [2.792, 3.655, 7.553], [5.012, 0.698, 7.889], [2.661, 8.774, 8.614], [3.067, 4.83, 5.158], [1.511, 1.647, 12.188], [8.626, 5.834, 8.854], [2.081, 0.835, 19.184], [3.548, 5.898, 17.086], [2.054, 2.531, 22.841], [2.083, 8.818, 18.992], [0.32, 9.925, 18.77], [0.263, 3.341, 17.18], [7.304, 8.928, 22.414], [2.052, 6.342, 21.318], [0.303, 8.93, 22.416], [0.304, 3.678, 22.416], [7.304, 7.455, 21.026], [9.03, 0.805, 19.237], [0.303, 10.18, 20.831], [0.272, 0.824, 17.321], [0.304, 2.207, 21.026], [5.555, 7.784, 22.84], [0.304, 4.93, 20.833], [0.464, 8.936, 15.048], [9.051, 10.222, 22.787], [9.018, 8.812, 18.813], [2.01, 6.09, 19.185], [9.029, 6.102, 19.144], [9.052, 2.531, 22.84], [10.2, 4.138, 14.593], [3.804, 8.928, 22.417], [7.302, 2.206, 21.026], [3.354, 0.96, 14.845], [5.553, 6.342, 21.318], [7.25, 8.655, 16.938], [0.395, 8.612, 17.152], [5.599, 6.063, 19.076], [1.675, 7.176, 15.451], [2.053, 7.782, 22.842], [7.589, 0.699, 17.066], [5.552, 1.093, 21.315], [9.053, 7.782, 22.841], [9.038, 3.53, 19.076], [5.546, 0.781, 19.052], [3.801, 4.928, 20.835], [7.227, 9.89, 18.68], [7.303, 10.179, 20.83], [9.023, 7.429, 17.3], [3.801, 10.178, 20.833], [0.248, 5.99, 17.182], [2.051, 10.223, 22.79], [2.053, 1.093, 21.316], [0.304, 7.456, 21.027], [9.053, 1.094, 21.315], [5.553, 2.532, 22.841], [5.553, 4.974, 22.792], [1.878, 2.243, 15.228], [3.972, 1.588, 12.909], [7.303, 3.678, 22.416], [3.804, 2.206, 21.027], [2.007, 3.572, 19.001], [3.803, 7.455, 21.03], [7.301, 4.929, 20.833], [2.05, 4.973, 22.793], [7.316, 4.726, 18.696], [9.054, 6.343, 21.317], [9.119, 2.058, 17.682], [3.515, 0.69, 17.003], [7.56, 5.928, 16.955], [3.817, 9.896, 18.639], [3.801, 4.639, 18.678], [9.053, 4.972, 22.789], [8.181, 2.228, 14.325], [1.985, 2.103, 17.562], [5.554, 10.224, 22.789], [0.246, 4.725, 18.793], [2.082, 7.351, 17.536], [3.803, 3.678, 22.417], [9.121, 8.09, 15.34], [5.468, 6.923, 14.449], [3.176, 8.181, 12.225], [7.557, 3.309, 17.029], [5.523, 8.79, 18.842], [8.179, 4.341, 15.209], [3.374, 7.629, 14.207], [2.406, 5.33, 13.71], [10.411, 2.06, 13.742], [5.596, 3.619, 18.792], [9.904, 0.127, 14.747], [6.36, 4.456, 14.007], [0.963, 8.666, 10.714], [3.612, 3.285, 17.091], [6.227, 2.214, 13.287], [7.826, 10.086, 15.105], [2.472, 9.715, 14.66], [5.529, 7.243, 17.206], [5.552, 2.076, 17.246], [1.434, 4.774, 15.59]]}, "structure_after_r2SCAN": {"cell_angstrom": [10.5, 10.5, 28.0], "elements": "O O O O O Si O Si O O O O Si O Si O Si O Si O O O O Si O Si Si Si O Si O O O Si O Si Si O Si Si O O Si O O Si O Si O O O O O O O Si Si O O O O Si O O O O O O Si O O Si O O O O Hf O Hf Hf Hf Hf O O O O O O O Hf O O O O O O Hf O Hf Hf O O O O O O Hf O O O O Hf O Hf O O O Hf O Hf O O O O Hf O O O O O Hf Hf Hf O O Hf Hf O O Hf O Hf Hf Hf O O O O O Gd Dy O Gd O O O O O Gd Dy O Dy Gd Dy", "tags": "11101000101010011001111111101001000111111101001000110011101000000100001011211122222121222121112122121111212211212121222222112212221211111211211211111111111111111111", "positions_angstrom": [[3.488, 1.918, 10.193], [2.902, 7.622, 9.682], [5.661, 3.32, 11.447], [7.817, 4.798, 7.924], [5.177, 1.395, 15.169], [1.522, 1.25, 6.173], [5.402, 3.393, 7.667], [4.64, 0.647, 6.304], [6.488, 10.439, 13.062], [2.52, 8.545, 5.353], [4.203, 4.748, 9.681], [1.077, 5.396, 6.654], [4.206, 0.65, 9.386], [9.558, 6.74, 7.885], [8.636, 4.002, 6.768], [9.48, 1.011, 9.246], [1.853, 4.986, 12.321], [3.071, 0.876, 6.059], [10.462, 2.067, 8.527], [3.52, 8.644, 17.062], [1.715, 6.215, 11.338], [7.56, 6.65, 9.758], [3.006, 3.848, 11.754], [5.847, 5.978, 13.318], [9.151, 2.559, 11.38], [2.218, 7.746, 11.12], [6.348, 10.116, 11.472], [1.106, 8.886, 6.07], [7.213, 6.439, 12.506], [4.436, 5.568, 5.672], [0.708, 10.421, 5.61], [0.602, 2.998, 9.698], [4.964, 9.688, 5.671], [10.241, 6.297, 6.466], [1.336, 2.779, 5.568], [10.249, 8.94, 11.81], [4.569, 4.409, 11.196], [7.444, 0.61, 10.778], [2.862, 2.072, 11.717], [8.974, 1.016, 10.779], [4.738, 5.738, 12.115], [9.45, 4.975, 9.999], [2.011, 4.146, 6.2], [9.752, 0.007, 11.776], [1.316, 8.785, 7.697], [4.153, 4.334, 8.152], [0.439, 4.208, 12.098], [5.995, 3.208, 6.143], [0.04, 7.7, 5.688], [4.352, 5.691, 7.293], [9.019, 8.004, 11.392], [0.295, 8.464, 13.223], [7.597, 3.036, 6.037], [9.241, 5.176, 5.798], [2.9, 10.241, 9.175], [10.147, 3.749, 10.762], [7.566, 7.368, 11.214], [9.753, 3.099, 7.509], [6.49, 8.55, 11.177], [5.626, 4.54, 5.278], [3.855, 8.33, 7.592], [4.02, 8.399, 5.962], [4.667, 7.1, 5.226], [5.421, 1.825, 5.539], [1.115, 1.322, 7.718], [5.067, 10.528, 10.592], [2.792, 3.655, 7.553], [5.012, 0.698, 7.889], [2.661, 8.774, 8.614], [3.067, 4.83, 5.158], [1.394, 1.717, 12.163], [8.626, 5.834, 8.854], [1.889, 0.981, 19.212], [3.365, 6.051, 17.142], [1.857, 2.674, 22.863], [1.896, 8.968, 19.033], [0.137, 10.071, 18.809], [0.069, 3.474, 17.211], [7.107, 9.072, 22.436], [1.855, 6.485, 21.341], [0.106, 9.073, 22.439], [0.107, 3.821, 22.438], [7.107, 7.598, 21.048], [8.839, 0.958, 19.272], [0.106, 10.323, 20.854], [0.078, 0.966, 17.367], [0.107, 2.35, 21.049], [5.358, 7.926, 22.862], [0.107, 5.073, 20.856], [0.28, 9.025, 15.101], [8.854, 10.366, 22.81], [8.84, 8.966, 18.861], [1.808, 6.233, 19.218], [8.843, 6.254, 19.182], [8.856, 2.674, 22.862], [10.112, 4.275, 14.608], [3.607, 9.071, 22.44], [7.106, 2.349, 21.048], [3.197, 1.044, 14.894], [5.356, 6.485, 21.34], [7.088, 8.791, 17.005], [0.217, 8.747, 17.206], [5.407, 6.218, 19.124], [1.499, 7.282, 15.51], [1.856, 7.925, 22.865], [7.425, 0.836, 17.116], [5.356, 1.236, 21.338], [8.856, 7.924, 22.864], [8.849, 3.682, 19.108], [5.355, 0.926, 19.09], [3.604, 5.071, 20.857], [7.048, 10.04, 18.725], [7.106, 10.322, 20.852], [8.84, 7.566, 17.38], [3.604, 10.321, 20.855], [0.052, 6.122, 17.223], [1.854, 10.366, 22.813], [1.856, 1.236, 21.339], [0.107, 7.599, 21.049], [8.856, 1.237, 21.337], [5.356, 2.676, 22.863], [5.356, 5.117, 22.815], [1.725, 2.331, 15.264], [3.834, 1.633, 12.95], [7.106, 3.821, 22.439], [3.607, 2.349, 21.05], [1.809, 3.715, 19.016], [3.606, 7.598, 21.052], [7.104, 5.072, 20.855], [1.853, 5.116, 22.815], [7.123, 4.87, 18.738], [8.857, 6.486, 21.34], [8.929, 2.204, 17.722], [3.32, 0.833, 17.039], [7.375, 6.082, 17.028], [3.627, 10.039, 18.683], [3.601, 4.782, 18.712], [8.856, 5.115, 22.812], [8.069, 2.365, 14.423], [1.791, 2.236, 17.592], [5.357, 10.367, 22.812], [0.052, 4.858, 18.826], [1.9, 7.496, 17.591], [3.606, 3.821, 22.44], [8.956, 8.187, 15.398], [5.303, 7.022, 14.436], [3.138, 8.275, 12.282], [7.378, 3.462, 17.084], [5.339, 8.951, 18.878], [8.069, 4.509, 15.253], [3.211, 7.749, 14.281], [2.332, 5.397, 13.775], [10.308, 2.165, 13.799], [5.393, 3.792, 18.812], [9.742, 0.204, 14.794], [6.228, 4.558, 14.018], [0.945, 8.717, 10.762], [3.397, 3.445, 17.112], [6.126, 2.271, 13.323], [7.663, 10.183, 15.177], [2.302, 9.82, 14.72], [5.35, 7.397, 17.28], [5.381, 2.216, 17.265], [1.317, 4.901, 15.656]]}, "notes_on_the_results": {"known_limit": "Where our DFT code holds a lanthanide's 4f shell in the core, it uses pslibrary's PAW files with an added f projector. That projector was set by agreement with VASP, so a repeat in VASP isn't wholly independent. "}, "run_times": ["melt and quench of 2 cells with the learned potential PET-MAD, 64 runs (164 atoms): 2,118 to 5,476 s each on 4 vCPUs (AMD EPYC, Intel Xeon).", "r²SCAN relaxation in VASP, 128 runs (164 atoms): 1,031 to 5,583 s each on 16 vCPUs (AMD EPYC, Intel Xeon).", "HSE06 single point in VASP, 4 runs (164 atoms): 1,487 to 2,239 s each on 16 vCPUs (AMD EPYC)."]}